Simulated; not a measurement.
{"formula": "Ta2O5", "space_group": "C2/c", "property": "point defect", "of": {"defect": "interstitial Ti"}, "method": {"name": "HSE06 supercell at one k-point, with the atoms relaxed from where r²SCAN left them after a search in PBEsol, and corrected for its size, with r²SCAN's changes of energy in a larger supercell of 168 atoms", "program": "VASP 6.6.1, with our DFT code for the band gap and the permittivities, and pydefect 0.10.1 for the correction", "known_error": "Twelve levels of V to Ni in five semiconductors, none an oxide or halide, lay 0.2 eV too near the valence band on average and up to 0.75; those tests had no larger supercell and no relaxation in the hybrid. This method failed a later check on impurities of many sorts, though it would have passed without the cases in Ge. It missed 11 of 52 measured levels, and we allowed at most a fifth. With each missed one put at a band edge, it was off by 17% of the gap on average, and a guess of mid-gap by 24%. That leaves out 54 more, which it hadn't settled or hadn't been run for. Of the 33 in hosts other than Ge it missed 2, and was off by 9%, against that guess's 24%."}, "notes": ["Charges from +4 to −2 were calculated, in a supercell of 70 atoms whose images lie 9.7 Å apart. There, at one mean-value k-point, away from Γ, VASP relaxed 43 defect structures with PBEsol, and then, with r²SCAN, the best at each charge that the defect held. A relaxation stops, often at its first step in the second functional, once it is predicted to gain under 4 meV more in the first or 8 meV in the second, and that gain is counted. One that runs out of steps may have up to 50 meV left. The size correction (after Kumagai and Oba) uses a static permittivity of 20 to 47 by axis.", "Each charge's spin was chosen at a k-point that splits degenerate levels, and in PBEsol unless another came close there, so a higher one may be the true one. Only its likeliest places were calculated, so a lower one may have been missed. Only the nearest neighbours are listed, so longer bonds may be left out.", "The remaining notes are on the crystal's structure and ground state.", "In a wide-gap oxide of Ti, V, Nb, Ta, Mo or W, the gap in r²SCAN is typically 0 to 15% below the measured edge of absorption, by our tests."], "caution": "Some of these results are doubtful; see the notes after them.", "values": {"host_band_gap_eV": 4.7, "stable_charges": [4, 3, 2, 1, 0], "further_charges_may_be_stable": true, "transition_levels": [{"charges": "+4/+3", "above_valence_band_eV": 3.29, "below_conduction_band_eV": 1.41}, {"charges": "+3/+2", "above_valence_band_eV": 3.86, "below_conduction_band_eV": 0.84}, {"charges": "+2/+1", "above_valence_band_eV": 4.14, "below_conduction_band_eV": 0.57}, {"charges": "+1/0", "above_valence_band_eV": 4.31, "below_conduction_band_eV": 0.39}], "capture_of_a_carrier": {"charge_before": 3, "captures": "hole", "zero_phonon_line_eV": 3.29, "relaxation_energy_eV": 1.24, "mean_phonon_energy_meV": 74, "huang_rhys_factor": 16.9, "classical_barrier_to_nonradiative_capture_eV": 0.85, "emission_peak_if_radiative_eV": 2.05, "emission_width_at_300_K_eV": 0.75}}, "structure": {"cell": {"a": 12.82, "b": 4.867, "c": 5.534, "beta": 103.83}, "sites": [["Ta", "8f", 0.1403, 0.2463, 0.2653], ["O", "4e", 0, 0.1032, 0.25], ["O", "8f", 0.1103, 0.4452, 0.975], ["O", "8f", 0.2049, 0.0707, 0.6276]], "relaxed_in": "r²SCAN", "starting_structure": "a calculated one from the Open Quantum Materials Database"}, "ground_state": {"method": "r²SCAN", "program": "our DFT code", "energy_above_hull_meV_per_atom": 0, "magnetic_order": "none"}, "notes_on_the_results": {"notes": ["VASP then relaxed the perfect cell and seven of the defect's structures in HSE06, on the same lattice. The perfect cell's atoms moved by up to 0.04 Å, which gained 0.08 eV, and the defect's structures were given the same moves beforehand. The valence-band top is the perfect cell's highest level, moved by r²SCAN's step from its k-point to the true top. The gap of 4.70 eV is HSE06's by our DFT code on r²SCAN's structure, plus the 0.01 eV by which relaxing widened it at the cell's k-point. These values leave out spin–orbit coupling, which narrows the ground state's gap by 0.04 eV.", "A charge of −2 isn't counted, since its last carriers may belong to the host, and stay near the defect only in so small a cell. But it may be a real state of the defect.", "With r²SCAN, VASP also relaxed the states that are stable or nearly so in a larger supercell, of 168 atoms whose images lie 12.8 Å apart, and corrected them likewise. That changed their energies by +0.19 eV at +4, +0.15 eV at +3, +0.07 eV at +2, +0.03 eV at +1, +0.05 eV at 0, +0.07 eV at −1 and +0.11 eV at −2. HSE06 wasn't run in that cell, and its energies at those charges are given the same changes.", "As the Fermi level rises through the gap, the defect's charge seems to go from +4 to +3, then +2, then +1, then 0, then −2. (+4/+3) lies 3.29 eV above the valence-band top and 1.41 eV below the conduction-band bottom. (+3/+2) lies 3.86 eV above the valence-band top and 0.84 eV below the conduction-band bottom. (+2/+1) lies 4.14 eV above the valence-band top and 0.57 eV below the conduction-band bottom. (+1/0) lies 4.31 eV above the valence-band top and 0.39 eV below the conduction-band bottom. (0/−2) isn't settled, and came out 4.56 eV above the valence-band top and 0.14 eV below the conduction-band bottom. It takes more than one electron at once, but there the charge −1 lies 0.02 eV higher, so near that a negative U isn't shown.", "Counting from the valence-band top, the study from r²SCAN's energies, in HSE06's gap of 4.69 eV on r²SCAN's structure, has (+4/+3) at 3.43 eV; (+3/+2) at 3.76 eV; (+2/+1) at 3.98 eV; (+1/0) at 4.19 eV.", "At a charge of +4, it has 6 O at 1.85 to 2.16 Å. At a charge of +3, with one unpaired electron and 83% of the atoms' spin on one Ti, it has 6 O at 1.91 to 2.16 Å. At a charge of +2, with two unpaired electrons and 65% of the atoms' spin on one Ti, it has 6 O at 2.00 to 2.21 Å. At a charge of +1, with one unpaired electron and 68% of the atoms' spin on one Ti, it has 6 O at 2.00 to 2.20 Å. At a charge of 0, it has 6 O at 2.02 to 2.16 Å.", "The defect's own relaxation in HSE06 gained 0.04 eV at +4, 0.02 eV at +3, 0.03 eV at +2, 0.03 eV at +1, 0.07 eV at 0, 0.05 eV at −1 and 0.14 eV at −2.", "At a charge of +3 the defect can capture a hole from the valence-band top, which frees 3.29 eV. The atoms then move, by 2.0 amu^½ Å in mass-weighted distance, and give 1.24 eV to phonons, so the emission peaks at 2.05 eV. Of that relaxation, 0.48 eV is the correction for the cell's size, mostly for the ions' polarisation beyond it. The motion and its forces are only those within the cell. By the forces that set off that motion, the phonons' mean energy is 74 meV, and so the Huang–Rhys factor is 17. That makes the band 0.71 eV wide at half its height in the cold, and 0.75 eV at 300 K. The two states' parabolas cross 0.85 eV up, which is the classical barrier to capture without light. Any error in HSE06's gap passes into these energies. Stiff modes rule the phonons' mean energy, so the Huang–Rhys factor is a lower bound. This isn't the light of a transition within Ti's own d or f shells, which wasn't calculated. In our one test, HSE06 put the emission of C in GaN 0.6 eV too low.", "Where Ti has a partly filled d or f shell, its levels are less sure, since its starting structures and spins come from semilocal functionals, and a hybrid too can misplace such a shell. That near the conduction-band bottom, and at so high a charge, (0/−2) may not lie in the gap at all, given the error of the correction for the cell's size.", "In r²SCAN another spin lay about as low at a charge of +2, +1 and 0. The hybrid may not have been run with that spin, so such a charge may be more stable than it seems here.", "The charge +1 is stable by only 0.08 eV, which is within this method's error, so it may not be stable at all. In such a compound of Ta, HSE06's gap may be too wide as well as too narrow, and the levels' depths err with it.", "The functionals r²SCAN and HSE06 agree that this defect can turn positive (a donor level), and that it is stable at a charge of +4, +3, +2, +1 and 0. A level counts here however deep it is, and needn't dope the crystal. Further charges may be stable in HSE06. Of the levels that can be compared, (+4/+3) differs most: r²SCAN and HSE06 put it 73% and 70% of the way up their gaps, and differ by 3% of the gap. These results aren't independent: the hybrid starts from r²SCAN's structures and spins and tries no other charge, and r²SCAN takes HSE06's band edges. The defect wasn't calculated in DD-RSH-CAM.", "Across a series of dopants between the atoms in this crystal, r²SCAN, HSE06 and DD-RSH-CAM mostly agree on the trend of the levels that all three give as values. Among 7 dopants, 13 pairs of those levels have the same charges and lie at least 5% of the gap apart in some functional, and all three put 11 of these pairs in the same order. That leaves out any level that one of them doesn't settle, on which they may agree less. On whether a dopant can turn positive, negative, both or neither anywhere in the gap, they agree for 6 of the 6 whose stable charges all three give."]}, "run_times": {"this_property": ["Our DFT code, r²SCAN single point (14 atoms, 60 k-points): 4 s on 4 vCPUs (AMD EPYC).", "Our DFT code, HSE06 single point with band energies (14 atoms, 36 k-points, bands at 7 k-points): 61 s on 16 vCPUs (AMD EPYC).", "Our DFT code, r²SCAN single point with band energies (14 atoms, 120 k-points, bands at 4 k-points): 8 s on 4 vCPUs (AMD EPYC).", "Our DFT code, r²SCAN DFPT Γ-point phonons, permittivity and Born charges with their ground state (14 atoms, 60 k-points, further k-points of its own for the field's response): 23 s on 16 vCPUs (AMD EPYC).", "pydefect, finite-size charge corrections, 56 runs: 2 to 4 s each on 4 vCPUs, summing to 2.2 min.", "Its runs, timed or not, include those on the perfect crystal, and the semilocal search for the defect's structures."]}}